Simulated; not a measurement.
{"formula": "CdSnF6", "space_group": "R-3", "property": "point defect", "of": {"defect": "Tm on Cd's site"}, "method": {"name": "r²SCAN supercell at one k-point, searched from several starting structures in PBEsol, corrected for its size, and set against HSE06's band edges, with the 4f electrons of Tm held in the core, as many as Tm³⁺ has", "program": "VASP 6.6.1, with our DFT code for the band edges and the permittivity, and pydefect 0.10.1 for the correction", "known_error": "This sort of defect wasn't checked systematically, but donors' levels deeper than 0.1 eV were 0.4 eV from measured ones on average, and anion vacancies' 0.6 eV; any level at which the 4f shell of Tm gains or loses an electron is missing, and so is any charge that needs one; formation energies were 0.5 eV off for Schottky and Frenkel pairs, nearly all in halides, and a like calculation of neutral oxygen vacancies was 0.8 eV off."}, "notes": ["Charges from +1 to −1 were calculated, in a supercell of 48 atoms whose images lie 9.5 Å apart. There, at one mean-value k-point, away from Γ, VASP relaxed nine defect structures with PBEsol, and then, with r²SCAN, the best at each charge that the defect held. A relaxation stops, often at its first step in the second functional, once it is predicted to gain under 4 meV more in the first or 8 meV in the second, and that gain is counted. One that runs out of steps may have up to 50 meV left. The size correction (after Kumagai and Oba) uses a static permittivity of 5.4 to 6.0 by axis.", "Only the nearest neighbours are listed, so longer bonds may be left out.", "The remaining notes are on the crystal's structure and ground state.", "The gap of a halide in r²SCAN is typically 25 to 35% too narrow, by our tests."], "caution": "Some of these results are doubtful; see the notes after them.", "values": {"stable_charges": null, "transition_levels": null, "formation_energy_with_fermi_level_at_valence_band_top_eV": null, "formation_energy_with_fermi_level_in_mid_gap_eV": null}, "structure": {"cell": {"a": 5.287, "c": 14.849}, "sites": [["Cd", "3a", 0, 0, 0], ["Sn", "3b", 0, 0, 0.5], ["F", "18f", 0.0158, 0.3109, 0.5775]], "relaxed_in": "r²SCAN", "starting_structure": "a calculated one from the Materials Project"}, "ground_state": {"method": "r²SCAN", "program": "our DFT code", "energy_above_hull_meV_per_atom": 0, "magnetic_order": "none"}, "notes_on_the_results": {"notes": ["The band edges are HSE06's, by our DFT code, 6.3 eV apart. Aligned by the mean electrostatic potential, HSE06's valence-band top lies 1.00 eV below r²SCAN's, and its conduction-band bottom 0.38 eV above r²SCAN's, whose gap is 4.87 eV with the supercell's settings. These values leave out spin–orbit coupling, which hardly changes the ground state's gap. Unless it is said below, a deep level stays put while those edges move, so its depth changes by that edge's shift.", "The defect's levels aren't settled, since at a charge of −1 the whole cell rearranged. Started from the same rearrangement, the perfect supercell gains nothing that matters in PBEsol, so the rearrangement is the defect's own, and reaches too far for this cell.", "The study goes on without counting those runs of the defect, so none of the numbers below is settled. That leaves no calculated state at a charge of −1, though one there may be stable. It may lie far lower, so any formation energy below may be far too high, and any charge beyond those that were calculated is a guess. As the Fermi level rises through the gap, the defect's charge goes from +1 to 0. (+1/0) lies 5.46 eV above the valence-band top and 0.80 eV below the conduction-band bottom: its electron traps itself on a single Sn (one with 6 F neighbours). That comes from the closed shell's own orbital, counted from the band edge, which avoids the self-interaction that spreads such a carrier. This level moves with that edge, so HSE06's shift is no part of its depth. In our tests an electron that spreads this far over its neighbours came out up to 1 eV deeper than in HSE06, where that charge often wasn't stable.", "At a charge of +1, it has 6 F at 2.14 Å, where Cd had 6 F at 2.23 Å. At a charge of 0 the defect has the trapped electron. 44% of its orbital is on one Sn, with 38% in all on five F nearby. The Sn's 6 bonds to F, of 1.97 to 2.03 Å, lengthen by between 0.12 and 0.19 Å.", "Formation energy, not settled: −1.30 eV with the Fermi level in mid-gap (−4.43 eV at the valence-band top and 1.03 eV at the conduction-band bottom), under the conditions of growth that favour the defect most, with chemical potentials, counted from the elements at 0 K, of −8.66 eV for Tm and −1.10 eV for Cd, in equilibrium with solid CdF₂ from the Materials Project, solid Sn₃F₈ from the Materials Project and solid TmSnF₇ (structure by analogy). Where the energy is below zero, the defect would form until it had moved the Fermi level.", "At a charge of 0 the defect can capture a hole from the valence-band top, which frees 5.46 eV. Its luminescence isn't settled, since its levels aren't, so these numbers are only for information. The atoms then move, by 2.8 amu^½ Å in mass-weighted distance, and give 1.73 eV to phonons, so the emission peaks at 3.72 eV. Of that relaxation, 0.54 eV is the correction for the cell's size, mostly for the ions' polarisation beyond it. The motion and its forces are only those within the cell. By the forces that set off that motion, the phonons' mean energy is 57 meV, and so the Huang–Rhys factor is 30. That makes the band 0.74 eV wide at half its height in the cold, and 0.83 eV at 300 K. The two states' parabolas cross 2.0 eV up, which is the classical barrier to capture without light. Any error in HSE06's gap passes into these energies.", "At a charge of −1 at least one starting structure didn't settle, or rearranged the whole cell, and is left out. The 4f electrons of Tm are held in the core, so any band edge, level or trapping that they would bring is left out. At a charge of −1 the extra electrons spread widely from each of the search's usual starting structures that settled in PBEsol, whose conduction band lies too low. So three distorted starting structures were relaxed again at a k-point where that band lies 0.87 eV higher. The lowest structure that kept those electrons localised is the best at that charge back at the usual k-point, but its distortion reaches too far for this cell. A DX centre isn't ruled out.", "These further numbers aren't settled. A state at a charge of −1 isn't counted, since the whole cell rearranged. If it is counted, then by r²SCAN's own states, at +1 and −1, without the trapped one, (+1/−1) lies 0.41 eV below the conduction-band bottom."]}, "run_times": {"this_property": ["Our DFT code, r²SCAN single point (8 atoms, 98 k-points): 4 s on 4 vCPUs (AMD EPYC 9R45).", "Our DFT code, HSE06 single point with band energies (8 atoms, 50 k-points, bands at 1 k-point): 19 s on 16 vCPUs (AMD EPYC).", "Our DFT code, r²SCAN single point with band energies (8 atoms, 196 k-points, bands at 4 k-points): 7 s on 4 vCPUs (Intel Xeon).", "Our DFT code, r²SCAN DFPT Γ-point phonons, permittivity and Born charges with their ground state (8 atoms, 98 k-points, further k-points of its own for the field's response): 18 s on 16 vCPUs (AMD EPYC).", "pydefect, finite-size charge corrections, 13 runs: 2 to 4 s each on 4 vCPUs (AMD EPYC), summing to 41 s.", "Its runs, timed or not, include those on the perfect crystal, and any on an element, but not those behind its hull of competing phases."]}}